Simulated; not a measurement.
{"material": "GaN/Al₀.₃₁₂₅Ga₀.₆₈₇₅N on GaN(10−10)", "family": "junctions of wurtzite nitrides and oxides", "design": {"substrate": "GaN", "face": "10-10", "first": "GaN", "second": "Al0.3125Ga0.6875N"}, "junction": "GaN/Al₀.₃₁₂₅Ga₀.₆₈₇₅N on GaN(10−10)", "substrate": "GaN", "face": "10-10", "method": "VASP. Each layer is strained to the substrate's lattice and relaxed in r²SCAN+rVV10. Its band edges are HSE06's, plus the shift that spin–orbit coupling gives the valence edge in r²SCAN. A superlattice of the two, relaxed in r²SCAN, lines them up. An alloy's conduction edge is the centre of its lowest unfolded valley.", "check_against_measurements": {"summary": "Against ten measured wurtzite junctions, all with GaN or ZnO as one side, changes in the barrier for holes were worse than predicting none. That comes from ScAlN on GaN, which missed a second-hand value (Jin et al., 2020, as quoted by Lonergan et al., 2026) by 0.79 eV. Our DFT code gives the same barrier within 0.01, and the cause is unchecked. Scandium was left out of these rules after that was seen. The other nine missed by 0.07 on average, where their measured barriers average only 0.11 and none is over 0.25, so they miss the bar too. Of four barriers for electrons, two came out at about half the measured value, and one at over twice it. Larger barriers are unchecked, and the gaps weren't scored.", "properties": {"barrier for electrons": {"bar": "missed, with only four measured junctions against the six needed, which were 0.18 eV off on barriers that average 0.33", "least_change_taken_as_resolved": "0.35 eV"}, "barrier for holes": {"bar": "missed, with an error in a change of 0.25 eV, or 0.09 without one junction with scandium, where predicting no change has 0.17 and the bar is half of that", "least_change_taken_as_resolved": "0.35 eV"}}, "failed": {"barrier for holes, counting one junction with scandium, which was then left out of the family": "an error in a change of 0.25 eV, against a bar of 0.09 and 0.17 for predicting no change"}}, "limits": "The atoms are at rest and the interfaces abrupt. Each layer is taken as coherent and uniform, whether or not it could be grown so. This method's gaps are mostly too small, by up to about 0.3 eV in cubic III–V compounds, 0.5 in cubic II–VI ones and 0.9 in ZnO, so it can close a narrow gap that is really open. An alloy's small cell can split its top valence bands without any strain, which lifts its valence edge. The small cell also mixes the valleys, so the conduction edge can lie 0.3 eV above the cell's lowest level, and is then uncertain by about 0.1.", "definition": "A barrier is the step in energy that a carrier meets in passing from the first layer into the second, as the mean of the superlattice's two interfaces. For electrons it is the second layer's conduction edge less the first's, and for holes the first layer's valence edge less the second's.", "barriers_eV": {"HSE06": {"electrons": 0.292, "holes": 0.178}, "HSE06 with spin–orbit coupling": {"electrons": 0.292, "holes": 0.18}}, "alignment_as_calculated": "of type I, with both carriers in the first layer, though its smaller barrier is near enough to zero for the method's error to change the type", "first_layer": {"material": "GaN", "cell": "four atoms", "unstrained_a_by_Vegards_law_A": 3.182, "mean_strain_in_plane_percent": 0.0, "strain_along_growth_axis_percent": -0.0, "mean_tensile_stress_in_plane_GPa": 0.0, "mean_bond_lengths_A": {"Ga–N": 1.947}, "band_gap_eV": {"HSE06": 3.224, "HSE06 with spin–orbit coupling": 3.222}, "HSE06_valleys_above_conduction_edge_eV": {"Γ": [-0.0], "U": [2.18, 2.18, 2.18], "K": [3.11], "M": [3.15, 3.15, 3.15]}, "r2SCAN_splitting_of_top_two_valence_bands_eV": 0.004, "structure_before_relaxing": {"cell_A": [[5.181, 0.0, 0.0], [0.0, 3.182, 0.0], [0.0, -1.591, 2.756]], "symbols": ["Ga", "N", "Ga", "N"], "positions_A": [[1.295, 0.0, 1.837], [3.238, 0.0, 1.837], [3.886, 1.591, 0.919], [0.648, 1.591, 0.919]]}, "structure_after_relaxing": {"cell_A": [[5.181, 0.0, 0.0], [0.0, 3.182, 0.0], [0.0, -1.591, 2.756]], "symbols": ["Ga", "N", "Ga", "N"], "positions_A": [[1.291, 0.0, 1.837], [3.243, 0.0, 1.837], [3.881, 1.591, 0.919], [0.652, 1.591, 0.919]]}}, "second_layer": {"material": "Al0.3125Ga0.6875N", "cell": "one special quasirandom structure of 32 atoms", "unstrained_a_by_Vegards_law_A": 3.157, "mean_strain_in_plane_percent": 1.04, "strain_along_growth_axis_percent": -0.64, "mean_tensile_stress_in_plane_GPa": 4.1, "mean_bond_lengths_A": {"Al–N": 1.904, "Ga–N": 1.953}, "band_gap_eV": {"HSE06": 3.695, "HSE06 with spin–orbit coupling": 3.695}, "HSE06_valleys_above_conduction_edge_eV": {"Γ": [0.0], "U": [1.8, 1.75, 1.8], "K": [2.44], "M": [2.83, 2.61, 2.84]}, "r2SCAN_splitting_of_top_two_valence_bands_by_strain_and_the_cells_low_symmetry_eV": 0.086, "structure_before_relaxing": {"cell_A": [[10.362, 0.0, 0.0], [0.0, 6.364, 0.0], [0.0, -3.182, 5.434]], "symbols": ["Al", "N", "Ga", "N", "Al", "N", "Ga", "N", "Ga", "N", "Al", "N", "Al", "N", "Ga", "N", "Al", "N", "Ga", "N", "Ga", "N", "Ga", "N", "Ga", "N", "Ga", "N", "Ga", "N", "Ga", "N"], "positions_A": [[1.295, 0.0, 1.811], [3.238, 0.0, 1.811], [3.886, 1.591, 0.906], [0.648, 1.591, 0.906], [1.295, -1.591, 4.529], [3.238, -1.591, 4.529], [3.886, 0.0, 3.623], [0.648, 0.0, 3.623], [1.295, 3.182, 1.811], [3.238, 3.182, 1.811], [3.886, 4.773, 0.906], [0.648, 4.773, 0.906], [1.295, 1.591, 4.529], [3.238, 1.591, 4.529], [3.886, 3.182, 3.623], [0.648, 3.182, 3.623], [6.476, 0.0, 1.811], [8.419, 0.0, 1.811], [9.067, 1.591, 0.906], [5.829, 1.591, 0.906], [6.476, -1.591, 4.529], [8.419, -1.591, 4.529], [9.067, 0.0, 3.623], [5.829, 0.0, 3.623], [6.476, 3.182, 1.811], [8.419, 3.182, 1.811], [9.067, 4.773, 0.906], [5.829, 4.773, 0.906], [6.476, 1.591, 4.529], [8.419, 1.591, 4.529], [9.067, 3.182, 3.623], [5.829, 3.182, 3.623]]}, "structure_after_relaxing": {"cell_A": [[10.362, 0.0, 0.0], [0.0, 6.364, 0.0], [0.0, -3.182, 5.433]], "symbols": ["Al", "N", "Ga", "N", "Al", "N", "Ga", "N", "Ga", "N", "Al", "N", "Al", "N", "Ga", "N", "Al", "N", "Ga", "N", "Ga", "N", "Ga", "N", "Ga", "N", "Ga", "N", "Ga", "N", "Ga", "N"], "positions_A": [[1.3, -0.003, 1.809], [3.203, -0.036, 1.783], [3.875, 1.582, 0.907], [0.686, 1.553, 0.897], [1.288, -1.59, 4.527], [3.187, -1.589, 4.523], [3.864, -0.0, 3.622], [0.709, 0.002, 3.626], [1.303, 3.185, 1.804], [3.266, 3.216, 1.78], [3.87, 4.782, 0.904], [0.681, 4.812, 0.893], [1.299, 1.589, 4.53], [3.208, 1.588, 4.562], [3.865, 3.181, 3.63], [0.697, 3.179, 3.667], [6.457, -0.006, 1.809], [8.367, -0.003, 1.806], [9.075, 1.581, 0.913], [5.842, 1.555, 0.932], [6.475, -1.588, 4.526], [8.436, -1.589, 4.518], [9.088, 0.001, 3.616], [5.833, 0.0, 3.592], [6.462, 3.19, 1.804], [8.431, 3.184, 1.802], [9.077, 4.783, 0.91], [5.784, 4.812, 0.931], [6.465, 1.589, 4.532], [8.426, 1.589, 4.52], [9.089, 3.18, 3.625], [5.821, 3.183, 3.632]]}}, "superlattice_before_relaxing": {"cell_A": [[10.362, 0.0, 0.0], [0.0, 6.364, 0.0], [0.0, 0.0, 21.889]], "symbols": ["Ga", "N", "Ga", "N", "Ga", "N", "Ga", "N", "Ga", "N", "Ga", "N", "Ga", "N", "Ga", "N", "Ga", "N", "Ga", "N", "Ga", "N", "Ga", "N", "Ga", "N", "Ga", "N", "Ga", "N", "Ga", "N", "Ga", "N", "Ga", "N", "Ga", "N", "Ga", "N", "Ga", "N", "Ga", "N", "Ga", "N", "Ga", "N", "Ga", "N", "Ga", "N", "Ga", "N", "Ga", "N", "Ga", "N", "Ga", "N", "Ga", "N", "Ga", "N", "Al", "N", "Ga", "N", "Al", "N", "Ga", "N", "Ga", "N", "Al", "N", "Al", "N", "Ga", "N", "Al", "N", "Ga", "N", "Ga", "N", "Ga", "N", "Ga", "N", "Ga", "N", "Ga", "N", "Ga", "N", "Al", "N", "Ga", "N", "Al", "N", "Ga", "N", "Ga", "N", "Al", "N", "Al", "N", "Ga", "N", "Al", "N", "Ga", "N", "Ga", "N", "Ga", "N", "Ga", "N", "Ga", "N", "Ga", "N", "Ga", "N"], "positions_A": [[1.291, 0.0, 1.837], [3.243, -0.0, 1.837], [3.881, 1.591, 0.919], [0.652, 1.591, 0.919], [1.291, 4.773, 4.593], [3.243, 4.773, 4.593], [3.881, 6.364, 3.674], [0.652, 0.0, 3.674], [1.291, 3.182, 7.348], [3.243, 3.182, 7.348], [3.881, 4.773, 6.43], [0.652, 4.773, 6.43], [1.291, 1.591, 10.104], [3.243, 1.591, 10.104], [3.881, 3.182, 9.185], [0.652, 3.182, 9.186], [1.291, 3.182, 1.837], [3.243, 3.182, 1.837], [3.881, 4.773, 0.919], [0.652, 4.773, 0.919], [1.291, 1.591, 4.593], [3.243, 1.591, 4.593], [3.881, 3.182, 3.674], [0.652, 3.182, 3.674], [1.291, 0.0, 7.348], [3.243, -0.0, 7.348], [3.881, 1.591, 6.43], [0.652, 1.591, 6.43], [1.291, 4.773, 10.104], [3.243, 4.773, 10.104], [3.881, 6.364, 9.185], [0.652, -0.0, 9.186], [6.472, 0.0, 1.837], [8.424, -0.0, 1.837], [9.062, 1.591, 0.919], [5.833, 1.591, 0.919], [6.472, 4.773, 4.593], [8.424, 4.773, 4.593], [9.062, 6.364, 3.674], [5.833, 0.0, 3.674], [6.472, 3.182, 7.348], [8.424, 3.182, 7.348], [9.062, 4.773, 6.43], [5.833, 4.773, 6.43], [6.472, 1.591, 10.104], [8.424, 1.591, 10.104], [9.062, 3.182, 9.185], [5.833, 3.182, 9.186], [6.472, 3.182, 1.837], [8.424, 3.182, 1.837], [9.062, 4.773, 0.919], [5.833, 4.773, 0.919], [6.472, 1.591, 4.593], [8.424, 1.591, 4.593], [9.062, 3.182, 3.674], [5.833, 3.182, 3.674], [6.472, 0.0, 7.348], [8.424, -0.0, 7.348], [9.062, 1.591, 6.43], [5.833, 1.591, 6.43], [6.472, 4.773, 10.104], [8.424, 4.773, 10.104], [9.062, 6.364, 9.185], [5.833, -0.0, 9.186], [1.3, 6.361, 12.832], [3.203, 6.328, 12.806], [3.875, 1.582, 11.929], [0.686, 1.553, 11.92], [1.288, 4.774, 15.55], [3.187, 4.775, 15.545], [3.864, 6.364, 14.644], [0.709, 0.002, 14.649], [1.303, 3.185, 12.827], [3.266, 3.216, 12.803], [3.87, 4.782, 11.927], [0.681, 4.812, 11.916], [1.299, 1.589, 15.552], [3.208, 1.588, 15.584], [3.865, 3.181, 14.653], [0.697, 3.179, 14.69], [6.457, 6.358, 12.831], [8.367, 6.361, 12.829], [9.075, 1.581, 11.935], [5.842, 1.555, 11.955], [6.475, 4.776, 15.549], [8.436, 4.775, 15.541], [9.088, 0.001, 14.639], [5.833, 0.0, 14.614], [6.462, 3.19, 12.827], [8.431, 3.184, 12.824], [9.077, 4.783, 11.933], [5.784, 4.812, 11.954], [6.465, 1.589, 15.555], [8.426, 1.589, 15.543], [9.089, 3.18, 14.648], [5.821, 3.183, 14.655], [1.3, 3.179, 18.265], [3.203, 3.146, 18.239], [3.875, 4.764, 17.363], [0.686, 4.735, 17.353], [1.288, 1.592, 20.983], [3.187, 1.593, 20.979], [3.864, 3.182, 20.078], [0.709, 3.184, 20.082], [1.303, 0.003, 18.26], [3.266, 0.034, 18.236], [3.87, 1.6, 17.36], [0.681, 1.63, 17.349], [1.299, 4.771, 20.985], [3.208, 4.77, 21.018], [3.865, 6.363, 20.086], [0.697, 6.361, 20.123], [6.457, 3.176, 18.265], [8.367, 3.179, 18.262], [9.075, 4.763, 17.368], [5.842, 4.737, 17.388], [6.475, 1.594, 20.982], [8.436, 1.593, 20.974], [9.088, 3.183, 20.072], [5.833, 3.182, 20.048], [6.462, 0.008, 18.26], [8.431, 0.002, 18.258], [9.077, 1.601, 17.366], [5.784, 1.63, 17.387], [6.465, 4.771, 20.988], [8.426, 4.771, 20.976], [9.089, 6.362, 20.081], [5.821, 0.001, 20.088]]}, "superlattice_after_relaxing": {"cell_A": [[10.362, 0.0, 0.0], [0.0, 6.364, 0.0], [0.0, 0.0, 21.889]], "symbols": ["Ga", "N", "Ga", "N", "Ga", "N", "Ga", "N", "Ga", "N", "Ga", "N", "Ga", "N", "Ga", "N", "Ga", "N", "Ga", "N", "Ga", "N", "Ga", "N", "Ga", "N", "Ga", "N", "Ga", "N", "Ga", "N", "Ga", "N", "Ga", "N", "Ga", "N", "Ga", "N", "Ga", "N", "Ga", "N", "Ga", "N", "Ga", "N", "Ga", "N", "Ga", "N", "Ga", "N", "Ga", "N", "Ga", "N", "Ga", "N", "Ga", "N", "Ga", "N", "Al", "N", "Ga", "N", "Al", "N", "Ga", "N", "Ga", "N", "Al", "N", "Al", "N", "Ga", "N", "Al", "N", "Ga", "N", "Ga", "N", "Ga", "N", "Ga", "N", "Ga", "N", "Ga", "N", "Ga", "N", "Al", "N", "Ga", "N", "Al", "N", "Ga", "N", "Ga", "N", "Al", "N", "Al", "N", "Ga", "N", "Al", "N", "Ga", "N", "Ga", "N", "Ga", "N", "Ga", "N", "Ga", "N", "Ga", "N", "Ga", "N"], "positions_A": [[1.292, -0.0, 1.811], [3.244, -0.001, 1.839], [3.875, 1.592, 0.922], [0.669, 1.594, 0.87], [1.294, 4.773, 4.584], [3.245, 4.773, 4.594], [3.883, 6.364, 3.675], [0.656, 0.0, 3.657], [1.294, 3.183, 7.354], [3.246, 3.185, 7.355], [3.883, 4.773, 6.43], [0.656, 4.772, 6.426], [1.292, 1.586, 10.115], [3.244, 1.59, 10.094], [3.882, 3.188, 9.194], [0.658, 3.185, 9.2], [1.292, 3.182, 1.818], [3.244, 3.182, 1.843], [3.874, 4.771, 0.916], [0.67, 4.769, 0.868], [1.294, 1.591, 4.584], [3.246, 1.591, 4.596], [3.883, 3.182, 3.676], [0.656, 3.182, 3.66], [1.294, -0.001, 7.348], [3.245, -0.003, 7.351], [3.882, 1.592, 6.435], [0.657, 1.592, 6.427], [1.303, 4.778, 10.121], [3.264, 4.775, 10.144], [3.881, 6.359, 9.188], [0.657, -0.004, 9.186], [6.473, -0.001, 1.837], [8.43, -0.0, 1.838], [9.075, 1.592, 0.927], [5.83, 1.594, 0.925], [6.474, 4.773, 4.594], [8.427, 4.773, 4.592], [9.066, 6.364, 3.675], [5.836, -0.0, 3.675], [6.474, 3.183, 7.353], [8.428, 3.182, 7.347], [9.066, 4.772, 6.427], [5.836, 4.772, 6.431], [6.474, 1.586, 10.102], [8.429, 1.59, 10.092], [9.065, 3.185, 9.184], [5.836, 3.183, 9.193], [6.474, 3.182, 1.843], [8.43, 3.182, 1.842], [9.075, 4.771, 0.926], [5.83, 4.769, 0.923], [6.474, 1.591, 4.594], [8.427, 1.591, 4.593], [9.066, 3.182, 3.677], [5.836, 3.182, 3.678], [6.474, -0.0, 7.346], [8.427, -0.0, 7.343], [9.066, 1.592, 6.428], [5.835, 1.592, 6.432], [6.464, 4.779, 10.112], [8.42, 4.775, 10.096], [9.065, 6.362, 9.177], [5.834, -0.0, 9.179], [1.3, 6.361, 12.854], [3.201, 6.328, 12.803], [3.881, 1.582, 11.927], [0.668, 1.55, 11.969], [1.285, 4.775, 15.557], [3.184, 4.775, 15.545], [3.862, 6.364, 14.644], [0.707, 0.002, 14.664], [1.3, 3.185, 12.845], [3.264, 3.217, 12.797], [3.879, 4.784, 11.929], [0.661, 4.814, 11.967], [1.296, 1.589, 15.559], [3.205, 1.589, 15.581], [3.861, 3.182, 14.651], [0.694, 3.18, 14.704], [6.455, 6.359, 12.831], [8.36, 6.362, 12.828], [9.062, 1.58, 11.927], [5.845, 1.551, 11.947], [6.472, 4.776, 15.545], [8.433, 4.776, 15.542], [9.085, 0.002, 14.638], [5.829, 0.0, 14.612], [6.46, 3.188, 12.82], [8.425, 3.184, 12.821], [9.064, 4.784, 11.926], [5.788, 4.815, 11.95], [6.462, 1.589, 15.552], [8.423, 1.589, 15.544], [9.085, 3.18, 14.648], [5.818, 3.183, 14.65], [1.298, 3.178, 18.26], [3.201, 3.143, 18.233], [3.873, 4.765, 17.363], [0.684, 4.736, 17.357], [1.287, 1.598, 20.973], [3.186, 1.594, 20.989], [3.863, 3.177, 20.07], [0.704, 3.181, 20.069], [1.301, 0.003, 18.26], [3.265, 0.038, 18.234], [3.868, 1.6, 17.355], [0.677, 1.628, 17.352], [1.287, 4.765, 20.97], [3.188, 4.769, 20.978], [3.863, 6.368, 20.086], [0.694, 6.364, 20.124], [6.454, 3.175, 18.26], [8.363, 3.179, 18.264], [9.072, 4.764, 17.372], [5.84, 4.737, 17.386], [6.472, 1.598, 20.982], [8.43, 1.594, 20.987], [9.084, 3.181, 20.075], [5.829, 3.181, 20.039], [6.459, 0.007, 18.261], [8.429, 0.002, 18.265], [9.074, 1.599, 17.368], [5.782, 1.628, 17.385], [6.472, 4.765, 20.979], [8.43, 4.769, 20.985], [9.086, 6.364, 20.092], [5.82, 0.0, 20.094]]}, "run_times": ["r²SCAN+rVV10 relaxation of a strained layer in VASP, 2 runs (4 to 32 atoms): 87 to 1,010 s each on 16 vCPUs (AMD EPYC, Intel Xeon).", "r²SCAN and HSE06 levels of a strained layer in VASP, 2 runs (4 to 32 atoms): 257 to 1,792 s each on 16 vCPUs (AMD EPYC, Intel Xeon).", "r²SCAN levels of a strained layer, without and with spin–orbit coupling, in VASP, 2 runs (4 to 32 atoms): 47 to 1,080 s each on 16 vCPUs (AMD EPYC).", "r²SCAN relaxation of the superlattice in VASP (128 atoms): 1,021 s on 60 vCPUs (Intel Xeon)."]}